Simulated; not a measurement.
{"material": "Os on 6H-SiC(0001)", "family": "contacts to silicon carbide", "design": {"semiconductor": "6H-SiC", "face": "(0001)", "contact": "Os"}, "name": "Os on 6H-SiC(0001)", "semiconductor": "6H-SiC", "semiconductor_face": "(0001)", "contact": "Os", "contact_structure": "hcp", "contact_space_group": "P6_3/mmc", "spin": "none, so any magnetic order is left out", "terminating_element": null, "segregated_element": null, "method": "Periodic cells of alternating semiconductor and contact, each with two interfaces and its own orientation of the contact, which takes the strain. The learned potential PET-MAD chose each cell's endings and arrangement. Our DFT code then relaxed all but the semiconductor's middle in r²SCAN (PAW, 480 eV). A barrier joins r²SCAN's Fermi level to the bulk's HSE06 band edges through the electrostatic potential in that middle, with spin–orbit coupling in the valence edge. It is the named face's, and the interface energy is the mean of that face's and the opposite one's. The interface energy is against the bulk semiconductor and the strained contact, whose strain energy is the learned potential's, at the chemical potentials given, which are in the middle of any range that is left free, and against the pure element for any added atoms. That with no reservoir has each cell at the potentials that favour it least, of those that the two crystals allow. A relaxation has settled once its forces are under 0.12 eV/Å and the next step promises under 0.03 eV, or once they are under 0.35 eV/Å and two steps have gained under 0.03 eV.", "check_against_measurements": {"summary": "This method failed its comparison with measurements on such contacts. Against 8 published barriers of cleanly laid or reacted contacts on bare 6H-SiC, it was 0.39 eV off (root mean square), and 0.18 eV too high on average. Seven more, on oxygen-covered 3C-SiC, were 0.71 eV too low. Over all 15, the difference between two contacts was 0.51 eV off, which is worse than the 0.41 eV of predicting none, and had the right sign in only 12 of 23 pairs that differ by 0.2 eV or more. Most compounds, and interface energies, are unchecked. The calculated gaps are 0.11 to 0.14 eV under the measured ones in Hara's thesis (Kyoto University). So these values are this method's, and aren't known to be a real contact's.", "properties": {}}, "notes": ["on this polar face the barrier is rough, as the potential's slope in the semiconductor's middle is followed in a straight line to the face", "every interface is clean and at 0 K; the search lets the outer 3 to 4 Å of each crystal mix, which for a reactive metal can take up most or all of the contact, as that may be only 11 Å thick", "the search is short and can miss the lowest arrangement, and the barriers have no image lowering or band bending", "the k-mesh is shifted to leave out the zone's centre, so states at a band's very edge aren't sampled; a negative barrier means that the Fermi level lies in the band, and its size is rough", "VASP supplied the band edges' small steps from the k-mesh to the true extrema, and the spin–orbit shift", "the search could add or remove outer atoms, so the element that meets the contact needn't be the one that usually ends this face"], "electron_barrier_eV": 1.86, "hole_barrier_eV": 1.05, "hse06_band_gap_eV": 2.91, "interface_energy_J_per_m2": 2.0, "interface_energy_with_no_reservoir_J_per_m2": 2.4, "values_are": "means over the cells", "cells_without_a_result": 0, "barrier_standard_error_eV": 0.19, "barrier_standard_error_is": "from the 0.27 eV by which such a contact's cells usually scatter", "chemical_potentials_against_the_elements_eV": {"Si": -0.36, "C": -0.36, "Os": 0.0}, "cells": [{"contact_face": "(0001)", "contact_strains_percent": [-0.9, -0.9], "area_angstrom2": 57.4, "formula": "C63Os71Si70", "electron_barrier_eV": 1.93, "hole_barrier_eV": 0.98, "interface_energy_J_per_m2": 2.03, "rough_electron_barrier_at_the_opposite_face_eV": 1.02, "k_mesh": [4, 4, 1], "largest_force_eV_per_angstrom": 0.054, "relaxation_settled": true, "thickest_mixed_layer_angstrom": 0.2, "contact_atoms": 71, "contact_atoms_over_3.6_angstrom_from_the_semiconductors": 51, "structure_from_the_learned_potential": {"lattice_angstrom": [[-1.538, 7.993, 0.0], [-6.153, -5.329, 0.0], [-2.055, 2.361, 42.096]], "species": ["Os", "Os", "Os", "Os", "Os", "Os", "Os", "Os", "Os", "Os", "Os", "Os", "Os", "Os", "Os", "Os", "Os", "Os", "Si", "Si", "Si", "Si", "Si", "Si", "C", "C", "C", "C", "C", "C", "C", "Si", "Si", "Si", "Si", "Si", "Si", "Si", "C", "C", "C", "C", "C", "C", "C", "Si", "Si", "Si", "Si", "Si", "Si", "Si", "C", "C", "C", "C", "C", "C", "C", "Si", "Si", "Si", "Si", "Si", "Si", "Si", "C", "C", "C", "C", "C", "C", "C", "Si", "Si", "Si", "Si", "Si", "Si", "Si", "C", "C", "C", "C", "C", "C", "C", "Si", "Si", "Si", "Si", "Si", "Si", "Si", "C", "C", "C", "C", "C", "C", "C", "Si", "Si", "Si", "Si", "Si", "Si", "Si", "C", "C", "C", "C", "C", "C", "C", "Si", "Si", "Si", "Si", "Si", "Si", "Si", "C", "C", "C", "C", "C", "C", "C", "Si", "Si", "Si", "Si", "Si", "Si", "Si", "C", "C", "C", "C", "C", "C", "C", "Si", "Si", "Si", "Si", "Si", "Si", "Si", "Os", "Os", "Os", "Os", "Os", "Os", "Os", "Os", "Si", "Os", "Os", "Os", "Os", "Os", "Os", "Os", "Os", "Os", "Os", "Os", "Os", "Os", "Os", "Os", "Os", "Os", "Os", "Os", "Os", "Os", "Os", "Os", "Os", "Os", "Os", "Os", "Os", "Os", "Os", "Os", "Os", "Os", "Os", "Os", "Os", "Os", "Os", "Os", "Os", "Os", "Os", "Os", "Os", "Os"], "cartesian_positions_angstrom": [[-4.644, 0.322, -16.261], [-6.632, -1.462, -16.261], [-7.184, 1.152, -16.26], [-2.555, 2.089, -16.268], [-2.067, -0.589, -16.269], [-6.146, -4.156, -16.268], [-3.084, 4.726, -16.235], [-5.135, 2.977, -16.234], [-4.088, -2.364, -16.236], [-1.538, 0.892, -14.228], [-2.642, 6.237, -14.113], [-4.05, 1.837, -14.115], [-5.615, -2.738, -14.114], [-1.995, 3.522, -14.111], [-3.588, -0.82, -14.111], [-6.724, 2.636, -14.11], [-6.154, 0.002, -13.829], [-4.615, 4.442, -13.822], [-4.46, 0.536, -12.24], [-6.536, -1.731, -12.241], [-1.308, 6.53, -12.24], [-3.318, 3.252, -12.218], [-2.698, -1.835, -12.218], [-4.752, -4.081, -12.217], [-6.21, -1.774, -10.393], [-4.59, 0.837, -10.393], [-1.509, 6.264, -10.393], [-3.12, 3.511, -10.374], [-3.022, -1.794, -10.373], [-6.167, 3.608, -10.372], [-1.539, 0.887, -10.341], [-4.617, -0.929, -9.774], [-1.573, 4.46, -9.774], [-6.119, 1.794, -9.773], [-6.229, -3.567, -9.76], [-3.029, 1.717, -9.76], [-1.514, -0.818, -9.759], [-4.616, 4.44, -9.723], [-4.616, -0.904, -7.89], [-1.552, 4.448, -7.889], [-6.141, 1.783, -7.889], [-3.087, 1.772, -7.863], [-6.153, -3.544, -7.863], [-1.531, -0.895, -7.862], [-4.616, 4.44, -7.856], [-6.154, -0.001, -7.254], [-1.545, 2.662, -7.238], [-6.153, -5.324, -7.238], [-3.074, -0.004, -7.238], [-4.609, 2.661, -7.226], [-3.078, 5.336, -7.226], [-4.622, -2.67, -7.226], [-4.615, -2.662, -5.341], [-6.155, -0.0, -5.359], [-3.079, -0.002, -5.348], [-4.619, 2.664, -5.341], [0.001, -0.0, -5.347], [-1.54, 2.666, -5.347], [-3.077, 5.326, -5.341], [-6.154, -3.552, -4.719], [-1.538, 4.44, -4.718], [-4.616, -0.887, -4.718], [-6.155, 1.775, -4.718], [-1.539, -0.888, -4.719], [-3.078, 1.776, -4.719], [-4.616, 4.44, -4.715], [-6.153, -3.553, -2.831], [-1.538, 4.441, -2.831], [-4.615, -0.888, -2.831], [-6.153, 1.776, -2.831], [-1.538, -0.888, -2.831], [-3.077, 1.776, -2.831], [-4.615, 4.441, -2.831], [-1.538, 0.888, -2.204], [-3.077, 3.553, -2.204], [-6.153, -1.776, -2.204], [-1.538, 6.217, -2.204], [-3.077, -1.776, -2.204], [-4.615, 0.888, -2.204], [-6.153, 3.553, -2.204], [-1.538, 0.888, -0.317], [-3.077, 3.553, -0.317], [-6.153, -1.776, -0.317], [-1.538, 6.217, -0.317], [-3.077, -1.776, -0.317], [-4.615, 0.888, -0.317], [-6.153, 3.553, -0.317], [-4.615, -2.664, 0.314], [-6.153, 0.0, 0.314], [-3.077, 0.0, 0.314], [-4.615, 2.664, 0.314], [0.0, 0.0, 0.314], [-1.538, 2.664, 0.314], [-3.077, 5.329, 0.314], [-4.615, -2.664, 2.206], [-6.153, 0.0, 2.206], [-3.077, 0.0, 2.206], [-4.615, 2.664, 2.206], [0.0, 0.0, 2.206], [-1.538, 2.664, 2.206], [-3.077, 5.329, 2.206], [-1.538, 0.888, 2.831], [-3.077, 3.553, 2.831], [-6.153, -1.776, 2.831], [-1.538, 6.217, 2.831], [-3.077, -1.776, 2.831], [-4.615, 0.888, 2.831], [-6.153, 3.553, 2.831], [-1.538, 0.889, 4.714], [-3.072, 3.555, 4.718], [-6.151, -1.775, 4.719], [-1.539, 6.215, 4.719], [-3.08, -1.772, 4.718], [-4.616, 0.891, 4.719], [-6.154, 3.548, 4.718], [-6.154, -3.553, 5.347], [-1.532, 4.441, 5.356], [-4.618, -0.881, 5.356], [-6.157, 1.771, 5.356], [-1.539, -0.886, 5.347], [-3.075, 1.777, 5.347], [-4.615, 4.442, 5.339], [-4.615, 4.442, 7.213], [-1.537, -0.886, 7.229], [-3.077, 1.775, 7.228], [-6.156, -3.551, 7.228], [-1.527, 4.44, 7.25], [-6.161, 1.767, 7.25], [-4.62, -0.876, 7.25], [-4.614, -2.661, 7.85], [-4.619, 2.666, 7.85], [-3.076, 5.327, 7.85], [-3.069, 0.001, 7.874], [-1.543, 2.659, 7.873], [-6.157, -5.321, 7.874], [-6.154, 0.001, 7.923], [-4.605, -2.656, 9.718], [-4.63, 2.67, 9.719], [-3.076, 5.315, 9.72], [-1.558, 2.645, 9.765], [-3.051, -0.004, 9.766], [-0.011, 0.026, 9.767], [-6.156, 0.0, 9.902], [-4.617, 4.442, 10.382], [-1.514, -0.926, 10.417], [-6.135, -3.51, 10.417], [-3.123, 1.774, 10.418], [-4.559, -0.915, 10.456], [-6.159, 1.839, 10.456], [-1.591, 4.406, 10.458], [-2.617, 6.338, 12.79], [-5.727, -2.778, 12.791], [-3.967, 1.752, 12.792], [-6.542, 2.599, 12.815], [-3.708, -0.973, 12.817], [-2.066, 3.689, 12.817], [-6.156, -0.004, 12.832], [-4.618, 4.436, 12.833], [-1.537, 0.88, 12.954], [-5.623, 1.469, 14.947], [-1.542, 5.047, 14.947], [-5.144, -1.2, 14.947], [-2.566, -2.072, 14.964], [-3.584, 3.249, 14.964], [-4.622, -3.857, 14.966], [-1.028, 2.368, 14.983], [-0.509, -0.303, 14.983], [-3.081, 0.584, 14.984], [-4.103, 1.771, 17.147], [-6.156, -0.004, 17.142], [-3.598, -0.898, 17.145], [-2.056, 3.557, 17.146], [-5.646, -2.669, 17.146], [-4.618, 4.437, 17.143], [-1.54, 0.884, 17.128], [-6.661, 2.658, 17.146], [-2.566, 6.215, 17.146], [-3.079, 0.585, 19.318], [-5.133, -1.189, 19.318], [-2.566, -2.076, 19.314], [-1.031, 2.364, 19.318], [-4.618, -3.851, 19.314], [-3.592, 3.252, 19.315], [-0.514, -0.298, 19.318], [-5.641, 1.475, 19.317], [-1.539, 5.03, 19.317], [-4.108, 1.77, 21.494], [-6.155, -0.003, 21.495], [-3.594, -0.894, 21.494], [-2.052, 3.549, 21.494], [-5.646, -2.667, 21.494], [-4.62, 4.441, 21.493], [-1.545, 0.883, 21.487], [-6.669, 2.664, 21.487], [-2.565, 6.213, 21.487], [-3.084, 0.579, 23.669], [-5.132, -1.189, 23.678], [-2.559, -2.071, 23.667], [-1.029, 2.355, 23.667], [-4.624, -3.844, 23.667], [-3.593, 3.253, 23.642], [-0.516, -0.299, 23.654], [-5.653, 1.482, 23.667], [-1.533, 5.03, 23.669]]}, "structure_relaxed_in_r2scan": {"lattice_angstrom": [[-1.538, 7.993, 0.0], [-6.153, -5.329, 0.0], [-2.048, 2.378, 42.049]], "species": ["Os", "Os", "Os", "Os", "Os", "Os", "Os", "Os", "Os", "Os", "Os", "Os", "Os", "Os", "Os", "Os", "Os", "Os", "Si", "Si", "Si", "Si", "Si", "Si", "C", "C", "C", "C", "C", "C", "C", "Si", "Si", "Si", "Si", "Si", "Si", "Si", "C", "C", "C", "C", "C", "C", "C", "Si", "Si", "Si", "Si", "Si", "Si", "Si", "C", "C", "C", "C", "C", "C", "C", "Si", "Si", "Si", "Si", "Si", "Si", "Si", "C", "C", "C", "C", "C", "C", "C", "Si", "Si", "Si", "Si", "Si", "Si", "Si", "C", "C", "C", "C", "C", "C", "C", "Si", "Si", "Si", "Si", "Si", "Si", "Si", "C", "C", "C", "C", "C", "C", "C", "Si", "Si", "Si", "Si", "Si", "Si", "Si", "C", "C", "C", "C", "C", "C", "C", "Si", "Si", "Si", "Si", "Si", "Si", "Si", "C", "C", "C", "C", "C", "C", "C", "Si", "Si", "Si", "Si", "Si", "Si", "Si", "C", "C", "C", "C", "C", "C", "C", "Si", "Si", "Si", "Si", "Si", "Si", "Si", "Os", "Os", "Os", "Os", "Os", "Os", "Os", "Os", "Si", "Os", "Os", "Os", "Os", "Os", "Os", "Os", "Os", "Os", "Os", "Os", "Os", "Os", "Os", "Os", "Os", "Os", "Os", "Os", "Os", "Os", "Os", "Os", "Os", "Os", "Os", "Os", "Os", "Os", "Os", "Os", "Os", "Os", "Os", "Os", "Os", "Os", "Os", "Os", "Os", "Os", "Os", "Os", "Os", "Os"], "cartesian_positions_angstrom": [[-4.643, 0.313, -16.24], [-6.642, -1.47, -16.24], [-7.187, 1.144, -16.248], [-2.552, 2.081, -16.247], [-2.07, -0.588, -16.249], [-6.16, -4.166, -16.25], [-3.078, 4.722, -16.226], [-5.137, 2.966, -16.234], [-4.1, -2.365, -16.224], [-1.538, 0.889, -14.19], [-2.64, 6.251, -14.099], [-4.044, 1.841, -14.101], [-5.627, -2.75, -14.097], [-1.998, 3.512, -14.103], [-3.579, -0.814, -14.109], [-6.726, 2.634, -14.11], [-6.153, -0.003, -13.83], [-4.613, 4.458, -13.826], [-4.47, 0.547, -12.232], [-6.523, -1.725, -12.23], [-1.308, 6.512, -12.23], [-3.309, 3.27, -12.208], [-2.716, -1.826, -12.21], [-4.745, -4.105, -12.212], [-6.205, -1.771, -10.39], [-4.593, 0.841, -10.391], [-1.507, 6.26, -10.39], [-3.119, 3.513, -10.373], [-3.021, -1.791, -10.375], [-6.167, 3.608, -10.376], [-1.538, 0.889, -10.361], [-4.616, -0.921, -9.769], [-1.567, 4.459, -9.768], [-6.122, 1.792, -9.768], [-6.228, -3.565, -9.758], [-3.028, 1.718, -9.757], [-1.511, -0.816, -9.758], [-4.616, 4.442, -9.727], [-4.613, -0.904, -7.886], [-1.553, 4.448, -7.886], [-6.139, 1.786, -7.886], [-3.086, 1.773, -7.864], [-6.151, -3.542, -7.864], [-1.53, -0.894, -7.864], [-4.615, 4.442, -7.857], [-6.153, 0.0, -7.254], [-1.543, 2.661, -7.239], [-6.152, -5.322, -7.239], [-3.07, -0.003, -7.238], [-4.607, 2.664, -7.227], [-3.078, 5.336, -7.227], [-4.619, -2.669, -7.228], [-4.614, -2.663, -5.341], [-6.153, -0.0, -5.359], [-3.078, -0.003, -5.347], [-4.617, 2.665, -5.341], [0.003, 0.0, -5.348], [-1.54, 2.667, -5.348], [-3.076, 5.327, -5.34], [-6.153, -3.552, -4.716], [-1.538, 4.441, -4.716], [-4.615, -0.888, -4.716], [-6.154, 1.776, -4.716], [-1.537, -0.888, -4.716], [-3.077, 1.776, -4.717], [-4.615, 4.441, -4.712], [-6.153, -3.553, -2.831], [-1.538, 4.441, -2.831], [-4.615, -0.888, -2.831], [-6.153, 1.776, -2.831], [-1.538, -0.888, -2.831], [-3.077, 1.776, -2.831], [-4.615, 4.441, -2.831], [-1.538, 0.888, -2.204], [-3.077, 3.553, -2.204], [-6.153, -1.776, -2.204], [-1.538, 6.217, -2.204], [-3.077, -1.776, -2.204], [-4.615, 0.888, -2.204], [-6.153, 3.553, -2.204], [-1.538, 0.888, -0.317], [-3.077, 3.553, -0.317], [-6.153, -1.776, -0.317], [-1.538, 6.217, -0.317], [-3.077, -1.776, -0.317], [-4.615, 0.888, -0.317], [-6.153, 3.553, -0.317], [-4.615, -2.664, 0.314], [-6.153, 0.0, 0.314], [-3.077, 0.0, 0.314], [-4.615, 2.664, 0.314], [0.0, 0.0, 0.314], [-1.538, 2.664, 0.314], [-3.077, 5.329, 0.314], [-4.615, -2.664, 2.206], [-6.153, 0.0, 2.206], [-3.077, 0.0, 2.206], [-4.615, 2.664, 2.206], [0.0, 0.0, 2.206], [-1.538, 2.664, 2.206], [-3.077, 5.329, 2.206], [-1.538, 0.888, 2.831], [-3.077, 3.553, 2.831], [-6.153, -1.776, 2.831], [-1.538, 6.217, 2.831], [-3.077, -1.776, 2.831], [-4.615, 0.888, 2.831], [-6.153, 3.553, 2.831], [-1.539, 0.885, 4.711], [-3.072, 3.55, 4.715], [-6.15, -1.779, 4.716], [-1.54, 6.211, 4.716], [-3.08, -1.774, 4.715], [-4.618, 0.888, 4.716], [-6.156, 3.545, 4.715], [-6.156, -3.557, 5.345], [-1.531, 4.436, 5.354], [-4.619, -0.884, 5.355], [-6.159, 1.767, 5.354], [-1.539, -0.889, 5.346], [-3.075, 1.772, 5.345], [-4.616, 4.438, 5.334], [-4.617, 4.434, 7.202], [-1.537, -0.893, 7.226], [-3.078, 1.767, 7.226], [-6.157, -3.557, 7.226], [-1.528, 4.43, 7.247], [-6.165, 1.762, 7.247], [-4.619, -0.882, 7.248], [-4.613, -2.67, 7.845], [-4.62, 2.659, 7.843], [-3.078, 5.318, 7.843], [-3.068, -0.007, 7.877], [-1.545, 2.65, 7.877], [-6.16, -5.326, 7.878], [-6.155, -0.006, 7.916], [-4.601, -2.665, 9.713], [-4.635, 2.663, 9.708], [-3.08, 5.301, 9.707], [-1.558, 2.633, 9.776], [-3.05, -0.012, 9.775], [-0.016, 0.018, 9.778], [-6.156, -0.009, 9.889], [-4.616, 4.428, 10.375], [-1.515, -0.951, 10.418], [-6.127, -3.51, 10.417], [-3.139, 1.768, 10.414], [-4.561, -0.928, 10.451], [-6.157, 1.829, 10.451], [-1.597, 4.402, 10.45], [-2.626, 6.347, 12.802], [-5.727, -2.762, 12.807], [-3.97, 1.764, 12.794], [-6.537, 2.616, 12.798], [-3.709, -0.991, 12.813], [-2.058, 3.714, 12.811], [-6.14, 0.003, 12.831], [-4.609, 4.44, 12.832], [-1.561, 0.896, 12.97], [-5.62, 1.496, 14.941], [-1.539, 5.062, 14.95], [-5.13, -1.179, 14.955], [-2.553, -2.039, 14.986], [-3.577, 3.259, 14.964], [-4.63, -3.84, 14.972], [-1.017, 2.396, 15.001], [-0.503, -0.291, 15.005], [-3.085, 0.612, 15.001], [-4.102, 1.778, 17.136], [-6.149, 0.007, 17.116], [-3.597, -0.895, 17.132], [-2.056, 3.566, 17.136], [-5.648, -2.657, 17.124], [-4.614, 4.441, 17.115], [-1.538, 0.896, 17.116], [-6.652, 2.669, 17.129], [-2.562, 6.224, 17.12], [-3.076, 0.604, 19.311], [-5.126, -1.168, 19.318], [-2.561, -2.057, 19.288], [-1.018, 2.385, 19.308], [-4.612, -3.836, 19.293], [-3.586, 3.276, 19.291], [-0.507, -0.28, 19.324], [-5.64, 1.493, 19.303], [-1.53, 5.05, 19.31], [-4.102, 1.775, 21.484], [-6.154, -0.001, 21.485], [-3.593, -0.894, 21.477], [-2.054, 3.551, 21.484], [-5.647, -2.669, 21.482], [-4.619, 4.439, 21.482], [-1.544, 0.885, 21.46], [-6.669, 2.666, 21.476], [-2.569, 6.216, 21.472], [-3.079, 0.599, 23.662], [-5.124, -1.168, 23.674], [-2.551, -2.052, 23.651], [-1.021, 2.372, 23.66], [-4.618, -3.826, 23.657], [-3.589, 3.27, 23.64], [-0.51, -0.285, 23.668], [-5.642, 1.501, 23.653], [-1.529, 5.046, 23.655]]}}, {"contact_face": "(0001)", "contact_strains_percent": [-2.7, -2.7], "area_angstrom2": 24.6, "formula": "C24Os31Si28", "electron_barrier_eV": 1.8, "hole_barrier_eV": 1.11, "interface_energy_J_per_m2": 1.97, "rough_electron_barrier_at_the_opposite_face_eV": 0.79, "k_mesh": [6, 6, 1], "largest_force_eV_per_angstrom": 0.119, "relaxation_settled": true, "thickest_mixed_layer_angstrom": 0.6, "contact_atoms": 31, "contact_atoms_over_3.6_angstrom_from_the_semiconductors": 20, "structure_from_the_learned_potential": {"lattice_angstrom": [[0.0, 5.329, 0.0], [-4.615, -2.664, 0.0], [1.529, -0.009, 39.747]], "species": ["Os", "Os", "Os", "Os", "Si", "Os", "Os", "Os", "Si", "Si", "Si", "C", "C", "C", "Si", "Si", "Si", "C", "C", "C", "Si", "Si", "Si", "C", "C", "C", "Si", "Si", "Si", "C", "C", "C", "Si", "Si", "Si", "C", "C", "C", "Si", "Si", "Si", "C", "C", "C", "Si", "Si", "Si", "C", "C", "C", "Si", "Si", "Si", "C", "C", "C", "Si", "Si", "Si", "Os", "Os", "Os", "Os", "Os", "Os", "Os", "Os", "Os", "Os", "Os", "Os", "Os", "Os", "Os", "Os", "Os", "Os", "Os", "Os", "Os", "Os", "Os", "Os"], "cartesian_positions_angstrom": [[-3.884, -1.353, -13.868], [-3.847, 1.38, -13.868], [-1.498, -0.02, -13.868], [-1.536, 2.666, -13.594], [-3.075, 0.0, -12.019], [-0.43, 3.786, -11.394], [-3.062, 3.061, -11.394], [-1.117, 1.144, -11.393], [-3.063, 1.448, -9.736], [-1.829, -0.737, -9.736], [-4.338, -0.714, -9.735], [-1.561, -0.879, -7.869], [-4.597, -0.874, -7.869], [-3.074, 1.755, -7.869], [-4.616, -2.665, -7.269], [-1.539, 2.664, -7.26], [-3.078, 0.001, -7.178], [-3.078, 0.0, -5.318], [-0.002, -0.0, -5.367], [-1.539, 2.664, -5.361], [-0.005, 1.773, -4.714], [-1.535, 4.438, -4.714], [-3.078, 1.782, -4.714], [0.0, 1.776, -2.831], [-1.538, 4.441, -2.831], [-3.077, 1.776, -2.831], [-1.538, 0.888, -2.204], [-3.077, -1.776, -2.204], [0.0, 3.553, -2.204], [-1.538, 0.888, -0.317], [-3.077, -1.776, -0.317], [0.0, 3.553, -0.317], [-3.077, 0.0, 0.314], [0.0, 0.0, 0.314], [-1.538, 2.664, 0.314], [-3.077, 0.0, 2.206], [0.0, 0.0, 2.206], [-1.538, 2.664, 2.206], [-1.538, 0.888, 2.831], [-3.077, -1.776, 2.831], [0.0, 3.553, 2.831], [-1.541, 0.892, 4.718], [-3.075, -1.774, 4.718], [-0.001, 3.551, 4.718], [-0.0, 1.772, 5.351], [-1.534, 4.446, 5.349], [-3.083, 1.781, 5.351], [-1.528, 4.448, 7.234], [-3.087, 1.782, 7.236], [-4.614, -0.898, 7.236], [-1.539, 2.666, 7.85], [-3.076, 0.001, 7.854], [-4.616, 2.666, 7.911], [-1.539, 2.665, 9.711], [-3.078, 0.0, 9.719], [-4.616, 2.665, 9.881], [-0.004, 1.835, 10.432], [-3.025, 1.75, 10.432], [-1.588, 4.409, 10.433], [-0.005, 2.6, 12.814], [-2.362, 1.352, 12.814], [-2.265, 4.018, 12.814], [-0.006, 5.32, 12.863], [-1.543, 2.657, 14.964], [-1.544, -0.007, 14.976], [-3.851, 1.323, 14.977], [-3.848, -1.339, 14.977], [-2.312, 1.326, 17.176], [-0.008, 2.658, 17.178], [-2.313, 3.991, 17.177], [-0.007, 5.322, 17.183], [-1.546, -0.006, 19.375], [-3.852, -1.34, 19.363], [-1.546, 2.66, 19.366], [-3.85, 1.325, 19.363], [-2.311, 1.329, 21.564], [-0.008, 2.658, 21.549], [-2.32, 3.994, 21.563], [-0.008, 5.318, 21.563], [-1.547, -0.007, 23.781], [-3.879, -1.329, 23.745], [-1.525, 2.674, 23.744], [-3.851, 1.3, 23.744]]}, "structure_relaxed_in_r2scan": {"lattice_angstrom": [[0.0, 5.329, 0.0], [-4.615, -2.664, 0.0], [1.538, -0.012, 39.707]], "species": ["Os", "Os", "Os", "Os", "Si", "Os", "Os", "Os", "Si", "Si", "Si", "C", "C", "C", "Si", "Si", "Si", "C", "C", "C", "Si", "Si", "Si", "C", "C", "C", "Si", "Si", "Si", "C", "C", "C", "Si", "Si", "Si", "C", "C", "C", "Si", "Si", "Si", "C", "C", "C", "Si", "Si", "Si", "C", "C", "C", "Si", "Si", "Si", "C", "C", "C", "Si", "Si", "Si", "Os", "Os", "Os", "Os", "Os", "Os", "Os", "Os", "Os", "Os", "Os", "Os", "Os", "Os", "Os", "Os", "Os", "Os", "Os", "Os", "Os", "Os", "Os", "Os"], "cartesian_positions_angstrom": [[-3.885, -1.357, -13.856], [-3.852, 1.386, -13.859], [-1.497, -0.006, -13.87], [-1.539, 2.668, -13.564], [-3.075, -0.004, -12.01], [-0.453, 3.808, -11.408], [-3.073, 3.023, -11.416], [-1.085, 1.148, -11.412], [-3.025, 1.416, -9.727], [-1.875, -0.752, -9.726], [-4.328, -0.666, -9.728], [-1.558, -0.884, -7.867], [-4.6, -0.872, -7.867], [-3.07, 1.756, -7.868], [-4.615, -2.664, -7.276], [-1.538, 2.664, -7.256], [-3.076, -0.0, -7.179], [-3.077, 0.0, -5.315], [-0.0, -0.0, -5.367], [-1.538, 2.664, -5.357], [-0.004, 1.773, -4.715], [-1.533, 4.439, -4.715], [-3.078, 1.782, -4.715], [0.0, 1.776, -2.831], [-1.538, 4.441, -2.831], [-3.077, 1.776, -2.831], [-1.538, 0.888, -2.204], [-3.077, -1.776, -2.204], [0.0, 3.553, -2.204], [-1.538, 0.888, -0.317], [-3.077, -1.776, -0.317], [0.0, 3.553, -0.317], [-3.077, 0.0, 0.314], [0.0, 0.0, 0.314], [-1.538, 2.664, 0.314], [-3.077, 0.0, 2.206], [0.0, 0.0, 2.206], [-1.538, 2.664, 2.206], [-1.538, 0.888, 2.831], [-3.077, -1.776, 2.831], [0.0, 3.553, 2.831], [-1.542, 0.889, 4.717], [-3.075, -1.775, 4.717], [-0.001, 3.549, 4.717], [-0.001, 1.769, 5.351], [-1.534, 4.444, 5.351], [-3.084, 1.779, 5.35], [-1.532, 4.445, 7.237], [-3.088, 1.78, 7.236], [-4.617, -0.899, 7.236], [-1.541, 2.663, 7.855], [-3.079, -0.001, 7.856], [-4.617, 2.663, 7.912], [-1.543, 2.662, 9.715], [-3.08, -0.002, 9.719], [-4.619, 2.664, 9.888], [-0.007, 1.842, 10.438], [-3.023, 1.743, 10.434], [-1.601, 4.403, 10.437], [0.005, 2.603, 12.828], [-2.369, 1.357, 12.822], [-2.252, 4.016, 12.821], [-0.007, 5.326, 12.841], [-1.538, 2.657, 14.981], [-1.544, -0.004, 14.975], [-3.847, 1.326, 14.975], [-3.851, -1.328, 14.97], [-2.306, 1.326, 17.14], [0.002, 2.676, 17.16], [-2.31, 4.003, 17.133], [-0.004, 5.335, 17.134], [-1.546, -0.014, 19.389], [-3.856, -1.343, 19.347], [-1.551, 2.652, 19.345], [-3.855, 1.318, 19.35], [-2.308, 1.335, 21.533], [-0.007, 2.662, 21.555], [-2.314, 3.999, 21.54], [0.002, 5.326, 21.538], [-1.545, -0.009, 23.755], [-3.878, -1.325, 23.704], [-1.525, 2.671, 23.704], [-3.85, 1.29, 23.708]]}}], "notes_on_the_results": {"notes": ["the search could add or remove atoms at the chemical potentials given, as if from a reservoir, and the interface energy includes what that gained; had the two crystals been their only source, with pure elements left over, the same cells would give 2.40 J/m², or less if those elements reacted in turn"]}, "run_times": ["structure search with the learned potential PET-MAD, 3 runs (75 to 204 atoms): 335 to 910 s each on 16 vCPUs (AMD EPYC, Intel Xeon).", "r²SCAN relaxation in our DFT code, 2 runs (83 to 204 atoms): 106 to 352 s each on 16 vCPUs (AMD EPYC).", "r²SCAN single point in our DFT code (204 atoms): 1,544 s on 16 vCPUs (Intel Xeon).", "r²SCAN single point in our DFT code (83 atoms): 73 s on 16 vCPUs (AMD EPYC)."]}